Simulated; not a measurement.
{"formula": "AuHf3N2", "space_group": "P6_3/mmc", "property": "orbital make-up of the electronic states", "method": {"name": "r²SCAN, with Löwdin's projections of the states", "program": "our DFT code", "known_error": "In our tests on 61 crystals, our DFT code and VASP agreed within 0.05 eV on a centre and 1 point on a share nine times in ten, but another choice of orbitals often changes a share by 10 to 60% of itself, and typically moves a centre by 0.1 eV, or by 0.3 for an early metal's d and 0.7 for a metal's p."}, "notes": ["Our DFT code projects the states on free atoms' orbitals, made orthogonal by Löwdin's method, and our own script averages over energy, so counts and shares are approximate.", "A shell's centre is the mean energy of the middle 80% of its filled states, over all its element's atoms, and its marks are the means around their 10% and 90% points. Its count includes its share of the bonds, so a formally empty shell has one too.", "What a shell has below the lowest energy that is counted, as in the 2s bands of N, O and F, is left out, so its count can be short.", "Energies are from the Fermi level, and states are counted down to −12 eV. A shell may have gaps between its marks, so its centre is a mean and needn't be a level. Weight in a distant band can pull a mark far out, and the centre too.", "Densities of states are of both spins, and are converged to about 5%, except beside narrow peaks and in dips. Those at the Fermi level are averaged over about 0.1 eV, so beside a steep edge they take in its tail.", "The rest of the states lies in shells that aren't named, such as most elements' outer s, or in no orbital, as between the atoms. Most metals' empty p shells aren't projected on, so their neighbours' counts and shares take in part of that weight.", "These states are calculated without spin–orbit coupling, which would split Au 5d and Hf 5d."], "values": {"filled_shells": {"Au 5d": {"electrons_per_atom": 9.5, "centre_eV": -5.08, "lower_mark_eV": -6.1, "upper_mark_eV": -3.6}, "Hf 5d": {"electrons_per_atom": 2.6, "centre_eV": -3.78, "lower_mark_eV": -7.1, "upper_mark_eV": -0.5}, "N 2p": {"electrons_per_atom": 4.1, "centre_eV": -5.92, "lower_mark_eV": -7.5, "upper_mark_eV": -4.3}}, "states_at_the_fermi_level_per_eV_per_atom": 0.55, "mean_states_per_eV_per_atom_in_ranges_from_the_fermi_level": {"−1.5 to 0 eV": 0.36, "−0.3 to 0 eV": 0.39, "0 to 0.3 eV": 0.57, "0 to 1.5 eV": 0.42}, "shares_at_the_fermi_level_percent": {"Hf 5d": 74, "N 2p": 11, "Au 5d": 5, "the rest": 10}, "states_at_the_fermi_level_per_eV_per_atom_of_its_element": {"Au 5d": 0.16, "Hf 5d": 0.81, "N 2p": 0.19}}, "structure": {"cell": {"a": 3.25, "c": 18.929}, "sites": [["Au", "2b", 0, 0, 0.25], ["Hf", "2a", 0, 0, 0], ["Hf", "4f", "1/3", "2/3", 0.1341], ["N", "4f", "1/3", "2/3", 0.569]], "relaxed_in": "r²SCAN", "starting_structure": "a calculated one from the Open Quantum Materials Database"}, "ground_state": {"method": "r²SCAN", "program": "our DFT code", "energy_above_hull_meV_per_atom": 99, "magnetic_order": "none"}, "notes_on_the_results": {"notes": ["Within 1.5 eV of the Fermi level the density of states, per eV and atom and averaged over about 0.1 eV, is highest (0.60) at +0.10 eV. Within 1.5 eV of the Fermi level it is lowest (0.18) at −1.40 eV."]}, "run_times": {"this_property": ["Our DFT code, r²SCAN single point with density of states (12 atoms, 507 k-points, 2,116-point k-mesh for the density of states): 34 s on 16 vCPUs (Intel Xeon)."]}}